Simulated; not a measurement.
{"fragment": "CHCHCHCHCCHC", "formula": "C7H5", "face": "Ni(111)", "about": "Part of a network of reactions for the thermal atomic layer deposition of Ni on itself. The slab was cut from the crystal at rev-vdW-DF2's lattice (a = 3.497 Å), and is 6.1 Å thick, with its lowest 50% of atoms held. It's a magnet in rev-vdW-DF2, with up to 0.7 μB on an atom, and the learned potentials that proposed its structures take no spin. In rev-vdW-DF2's tests of this slab with Cl, CO and an adatom, a finer k-mesh than the energies' moved an energy of adsorption by up to 0.01 eV (0.8%), a wider cell (where the site was the same) by 0.007 eV (0.4%), and more held layers by 0.01 eV (0.6%), where the percentages are of those energies' mean size. r²SCAN+rVV10 makes the clean slab a stronger magnet than rev-vdW-DF2 does (0.81 μB an atom against 0.65), and can stand apart on it: counted from CH₄ and H₂, it puts a C atom 0.48 eV higher, against at most 0.13 on the pure metals without spin.", "method": "Plane-wave PAW DFT. rev-vdW-DF2 made the structures and vibrations, from starts that learned potentials proposed, and r²SCAN+rVV10, optB88-vdW and RPBE are single points on those structures. optB88-vdW is close kin to rev-vdW-DF2, so their agreement shows little, and RPBE has no dispersion, so it binds large fragments too weakly. A star marks what is adsorbed. Each fragment is alone in its cell on a clean face, where a film that grows is crowded and rough. Energies are electronic, with no zero-point energy unless they say so. The slab is Ni64, with its lowest 32 atoms held, in a cell of 0.85 nm² by 22.5 Å, with a dipole correction. Its k-mesh is 2×2 shifted for structures and 3×3 shifted for energies, which are extrapolated from a Gaussian smearing of 0.2 eV. Each energy had a search for lower electronic states. rev-vdW-DF2's also tested for a magnet, and the other methods have spin only where it found one. Free molecules and solids were relaxed in rev-vdW-DF2 too, in cells and meshes of their own, and each method has one cutoff for them and the slab. Atoms count as bonded within 1.22 times the sum of their covalent radii plus 0.1 Å, and hollows of different stacking aren't told apart. Wavenumbers are with the slab held still, so by the reduced mass the stretch of a bond to one of its atoms is too low, by up to about half where that atom is much the lighter.", "search": "The learned potential PET-MAD relaxed 112 starts, which were made by docking it at random sites. It then tried 96 changes to the lowest. Another learned potential relaxed 144 more starts. DFT relaxed 5 of the proposed structures.", "known_errors": ["Against 9 binding energies of H, O and small molecules on Ru, Rh and Ir, derived from measurements, the mean absolute error was 0.33 eV (29% of the mean size) in rev-vdW-DF2, 0.49 (43%) in r²SCAN+rVV10, 0.33 (29%) in optB88-vdW and 0.29 (25%) in RPBE. In rev-vdW-DF2, all of them were too strong. RPBE's error is mostly that of NH₃ and two alkanes, which it binds too weakly or not at all. In rev-vdW-DF2, 7 differences between them of over 0.2 eV (0.61 on average) were 25% off, and 100% had the right sign. So rev-vdW-DF2 missed our pass mark (0.2 eV and 25%, with differences under 50% off and 85% right in sign). Trends between faces are barely tested. No measured case had a halogen, a precursor or a large ligand, or was on Mo or a compound.", "A random 75 early fragments were searched again, about three times as hard and from another seed. In rev-vdW-DF2 that found a state over 0.1 eV lower (3% of a mean formation energy) in 6 of them, by at most 0.8 eV. The larger ones among them had had about 50 to 65 starts on PET-MAD, where later ones have 112."], "first_starts_that_became_something_else_on_PET-MAD": {"cyclo[C(CHC)CHCHCHCH]*": 6, "CHCCHCHCCHC* + H*": 3, "cyclo[CCHCCHCHCHCH]*": 2, "cyclo[CH(CCHC)CHCHCH]*": 2, "others": 7}, "formation_energy_eV": {"reaction": "7 CH4(g) → CHCHCHCHCCHC* + 11.5 H2(g)", "rev-vdW-DF2": 7.45, "r²SCAN+rVV10": 8.34, "optB88-vdW": 7.64, "RPBE": 10.25, "range": "2.80 eV, 33% of their mean size (0.89 eV without RPBE)", "signs": "agree"}, "in_rev-vdW-DF2": {"bonded": "C to 3 Ni (×3); C to 1 Ni (×4)", "bonds_to_the_slab_Å": {"C1–Ni(s)": [1.81, 1.83, 1.96], "C2–Ni(s)": [2.08], "C4–Ni(s)": [1.92, 2.07, 2.29], "C5–Ni(s)": [2.01], "C7–Ni(s)": [2.34], "C9–Ni(s)": [2.0], "C11–Ni(s)": [1.9, 1.98, 2.04]}, "own_bonds_Å": {"C1–C2": 1.41, "C2–C4": 1.44, "C4–C5": 1.44, "C5–C7": 1.42, "C7–C9": 1.44, "C9–C11": 1.43}, "bader_charge_e": -1.1, "bader_charges_e": {"C1": -0.43, "C2": -0.06, "C4": -0.23, "C5": -0.1, "C7": -0.09, "C9": -0.09, "C11": -0.36}, "work_function_eV": {"clean": 5.33, "with_it": 4.28}, "d_band_centre_of_the_bonded_atoms_when_clean_eV": -1.46, "moment_of_the_cell_μB": {"clean": 41.45, "with_it": 38.2}, "largest_move_of_a_slab_atom_Å": 0.34, "wavenumbers_cm-1": "131 188 212 256 303 367 402 420 440 456 476 507 521 603 652 734 778 810 816 891 917 1023 1052 1119 1135 1170 1205 1305 1332 1377 1393 2668 2996 3013 3018 3053", "poses_and_their_eV_above_it_on_the_structures_mesh": [["C to 3 Ni (×3); C to 1 Ni (×4)", 0.0], ["C to 3 Ni (×2); C to 1 Ni (×4); C to 2 Ni", 0.03], ["C to 3 Ni (×3); C to 1 Ni (×3); C to 2 Ni", 0.09], ["C to 3 Ni (×2); C to 1 Ni (×4); C to 2 Ni", 0.09], ["C to 3 Ni (×3); C to 1 Ni (×4)", 0.11]], "structure_Å": "C1 0.00 0.00 1.19; C2 0.15 -1.11 2.05; H3 -0.56 -1.34 2.86; C4 1.16 -2.04 1.64; C5 1.15 -3.41 2.10; H6 0.27 -3.80 2.62; C7 2.34 -4.19 2.10; H8 2.29 -5.20 2.53; C9 3.64 -3.57 2.02; H10 4.45 -4.03 2.60; C11 3.81 -2.26 1.46; H12 4.62 -1.64 1.94; Ni(s) -1.28 0.66 0.08; Ni(s) -0.08 -1.59 0.04; Ni(s) 1.24 0.67 0.04; Ni(s) 1.19 -3.75 0.12; Ni(s) 2.47 -1.51 0.34; Ni(s) 3.78 -3.73 0.04; Ni(s) 4.97 -1.52 0.04"}, "run_times": ["a search for a fragment's poses with the learned potential PET-MAD (76 atoms): 714 s on 16 vCPUs (AMD EPYC).", "relaxations with a learned potential, and not DFT (76 atoms): 18 s on one shared H100.", "rev-vdW-DF2 relaxation of a slab, 6 runs (64 to 76 atoms): 78 to 540 s each on 16 vCPUs (AMD EPYC, Intel Xeon).", "rev-vdW-DF2 single point on a slab, with a search for lower electronic states, 4 runs (64 to 76 atoms): 145 to 243 s each on 16 vCPUs (AMD EPYC, Intel Xeon).", "r²SCAN+rVV10 single point on a slab, with a search for lower electronic states, 2 runs (64 to 76 atoms): 380 to 550 s each on 16 vCPUs (AMD EPYC, Intel Xeon).", "optB88-vdW single point on a slab, with a search for lower electronic states, 2 runs (64 to 76 atoms): 158 to 180 s each on 16 vCPUs (AMD EPYC).", "RPBE single point on a slab, with a search for lower electronic states, 2 runs (64 to 76 atoms): 127 to 316 s each on 16 vCPUs (AMD EPYC, Intel Xeon).", "rev-vdW-DF2 force constants of an adsorbate by finite differences in the DFT code, 2 runs (76 atoms): 919 to 1,258 s each on 16 vCPUs (AMD EPYC, Intel Xeon)."]}